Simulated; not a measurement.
{"formula": "BaF2", "space_group": "Fm-3m", "property": "the optical frequencies, with the atoms that move in each", "method": {"name": "lattice dynamics at Γ, starting from the crystal as relaxed in HSE06", "program": "our DFT code", "run_in": "HSE06", "as_run": ["Our DFT code calculated the vibrations at Γ by perturbation theory in HSE06, for the relaxed crystal."], "in_general": "The harmonic frequencies at the zone centre of the primitive cell are calculated in the ground state's own method and magnetic order, for a metal or an insulator. They leave out the longitudinal shift, anharmonicity and the rest of the zone, so they can't show that a crystal is stable. Against 15 or more crystals' measurements, r²SCAN's and HSE06's highest frequency was typically 2 or 3% off, more if soft. Our DFT code gives the force constants, or VASP the forces on displaced atoms, from which our own scripts take them. The scripts impose the crystal's symmetry and the acoustic sum rule, and find the modes."}, "notes": ["Our DFT code calculated the vibrations at Γ by perturbation theory in HSE06, for the relaxed crystal."], "values": {"lowest_optical_vibration_at_Γ_in_cm⁻¹": 172, "highest_vibration_at_Γ_without_the_longitudinal_shift_in_cm⁻¹": 237}, "structure": {"cell": {"a": 6.208}, "sites": [["Ba", "4a", 0, 0, 0], ["F", "8c", 0.25, 0.25, 0.25]], "relaxed_in": "HSE06", "starting_structure": "a measured one from the Crystallography Open Database"}, "notes_on_the_results": {"notes": ["Optical vibrations at Γ in cm⁻¹, each with the element that has the largest share of its kinetic energy: 172 (×3, 78% F), 237 (×3, 100% F). In a polar crystal these are the transverse frequencies.", "Each element's frequency in cm⁻¹, if one of its atoms moved in every primitive cell, all in step, with the other atoms held, as a root mean square over sites and directions: Ba 80 and F 199. The root mean square of all the frequencies at Γ, with the three acoustic ones as zero, is 169 cm⁻¹."]}, "run_times": {"this_calculation": ["Our DFT code, HSE06 DFPT Γ-point phonons with their ground state (3 atoms, 6×6×6 k-mesh): 85 s on 16 vCPUs (Intel Xeon)."]}}